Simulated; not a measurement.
{"material": "amorphous Al₀.₈Si₀.₂O₁.₆ on 4H-SiC", "family": "amorphous insulators on GaN and silicon carbide", "design": {"channel": "4H-SiC", "host": "Al", "guest": "Si", "share": 0.2, "nitrogen": 0}, "what": "one periodic stack of amorphous Al₀.₈Si₀.₂O₁.₆ and 4H-SiC(0001), with two interfaces", "formula": "Al36C120H24O84Si129", "method": "Quenched from the melt with the learned potential PET-MAD, and partly relaxed in r²SCAN with the channel's inner planes held. The barriers use this stack's line-up, HSE06 edges for the channel, and dielectric-dependent PBE0 edges for the vibrating glass. The channel is two mirrored halves, whose backs are capped with hydrogen and face each other across a gap.", "check_against_measurements": {"summary": "Barriers for holes were compared with 18 photoemission values from three groups, mostly of simple oxides on GaN. A change of insulator within one group's values was 0.63 eV off, against 1.03 eV for predicting no change, but among the metal oxides alone it was hardly better than predicting no change. Barriers for electrons failed the same check (1.6 eV off, no better than no change), and oxynitrides, the interface's own dipole and the other properties are unchecked.", "properties": {"barrier for holes": {"bar": "missed, with an error in a change of 0.63 eV, where 0.5 was allowed and predicting no change gives 1.03", "least_change_taken_as_resolved": "0.65 eV"}}, "failed": {"barrier for electrons": "an error in a change of 1.63 eV, against a bar of 0.50 and 1.60 for predicting no change"}}, "known_limit": "Against 12 measured cases on GaN and SiC, ten of this method's conduction edges were within about 0.8 eV, as often high as low. MgO's was about 3 eV too low, and that of an oxide of Al and Ti 1.5 eV too high. So a change in the barrier for electrons between insulators was no better than predicting none.", "caveats": ["By our own rule, a cell is partly crystallised if its cations' strongest Bragg peak is over half a perfect crystal's. Glassy ones have 0.15 to 0.4 of it, and some lie between.", "The hybrid's gaps of these glasses can miss those of real films by about 2 eV either way. Silica's is 9.9 eV against a measured 8.9 (Afanas'ev and Stesmans, 2000), and MgO's barriers on GaN are 2.3 eV for holes and 0.1 for electrons, against a measured 1.2 and 2.8 (Supardan and colleagues, 2019)."], "against_photoemission": "This very pair wasn't compared. In the check's Al₂O₃ on 4H-SiC, the insulator's conduction edge over the channel's valence edge is 0.82 eV below one group's measured value, and the barrier for holes is 0.71 eV above one group's measured value. This design may miss by another amount.", "quench_ps": 13.8, "partly_crystallised": false, "strongest_bragg_peak_of_the_cations": 0.26, "barriers_ev": {"electrons": 1.725, "holes": 2.669}, "r2scan_gap_at_one_k_point_ev": 2.703, "largest_force_left_ev_angstrom": 0.085, "structure_from_learned_potential": {"lattice_angstrom": [[9.228, 5.328, 0.0], [-9.228, 5.328, 0.0], [0.0, 0.0, 46.737]], "sites_fractional": [["Si", 0.0021, 0.4958, 0.589], ["Si", 0.1631, 0.8245, 0.5877], ["Si", 0.0001, 0.0022, 0.585], ["Si", 0.1694, 0.3289, 0.5874], ["Si", 0.3372, 0.669, 0.5849], ["Si", 0.3308, 0.1647, 0.5835], ["Si", 0.505, 0.5033, 0.5874], ["Si", 0.6668, 0.8341, 0.5849], ["Si", 0.5007, 0.9972, 0.5839], ["Si", 0.6603, 0.3276, 0.5872], ["Si", 0.8342, 0.6748, 0.5881], ["Si", 0.8339, 0.1686, 0.5871], ["C", 0.1648, 0.6612, 0.5732], ["C", 0.3309, 0.995, 0.5729], ["C", 0.1659, 0.1651, 0.5714], ["C", 0.3351, 0.4995, 0.5741], ["C", 0.501, 0.8331, 0.5711], ["C", 0.499, 0.3336, 0.5726], ["C", 0.6692, 0.6683, 0.5724], ["C", 0.8338, 0.002, 0.5728], ["C", 0.667, 0.1661, 0.5724], ["C", 0.8336, 0.5005, 0.577], ["C", 0.0017, 0.834, 0.5735], ["C", 0.0026, 0.3333, 0.5739], ["Si", 0.1656, 0.665, 0.5327], ["Si", 0.3323, 0.9985, 0.5323], ["Si", 0.1663, 0.1666, 0.5317], ["Si", 0.3335, 0.4996, 0.533], ["Si", 0.5002, 0.8332, 0.5315], ["Si", 0.5001, 0.3339, 0.5324], ["Si", 0.6673, 0.6667, 0.5324], ["Si", 0.8334, 0.0007, 0.5324], ["Si", 0.6669, 0.1668, 0.5323], ["Si", 0.8336, 0.5003, 0.5338], ["Si", 0.0002, 0.8332, 0.5328], ["Si", 0.0008, 0.3339, 0.5331], ["C", 0.1667, 0.5, 0.5191], ["C", 0.3333, 0.8333, 0.5191], ["C", 0.1667, 1.0, 0.5191], ["C", 0.3333, 0.3333, 0.5191], ["C", 0.5, 0.6667, 0.5191], ["C", 0.5, 0.1667, 0.5191], ["C", 0.6667, 0.5, 0.5191], ["C", 0.8333, 0.8333, 0.5191], ["C", 0.6667, 1.0, 0.5191], ["C", 0.8333, 0.3333, 0.5191], ["C", 0.0, 0.6667, 0.5191], ["C", 0.0, 0.1667, 0.5191], ["Si", 0.1667, 0.5, 0.4786], ["Si", 0.3333, 0.8333, 0.4786], ["Si", 0.1667, 1.0, 0.4786], ["Si", 0.3333, 0.3333, 0.4786], ["Si", 0.5, 0.6667, 0.4786], ["Si", 0.5, 0.1667, 0.4786], ["Si", 0.6667, 0.5, 0.4786], ["Si", 0.8333, 0.8333, 0.4786], ["Si", 0.6667, 1.0, 0.4786], ["Si", 0.8333, 0.3333, 0.4786], ["Si", 0.0, 0.6667, 0.4786], ["Si", 0.0, 0.1667, 0.4786], ["C", 0.1667, 0.6667, 0.4651], ["C", 0.3333, 0.0, 0.4651], ["C", 0.1667, 0.1667, 0.4651], ["C", 0.3333, 0.5, 0.4651], ["C", 0.5, 0.8333, 0.4651], ["C", 0.5, 0.3333, 0.4651], ["C", 0.6667, 0.6667, 0.4651], ["C", 0.8333, 0.0, 0.4651], ["C", 0.6667, 0.1667, 0.4651], ["C", 0.8333, 0.5, 0.4651], ["C", 0.0, 0.8333, 0.4651], ["C", 0.0, 0.3333, 0.4651], ["Si", 0.1667, 0.6667, 0.4247], ["Si", 0.3333, 0.0, 0.4247], ["Si", 0.1667, 0.1667, 0.4247], ["Si", 0.3333, 0.5, 0.4247], ["Si", 0.5, 0.8333, 0.4247], ["Si", 0.5, 0.3333, 0.4247], ["Si", 0.6667, 0.6667, 0.4247], ["Si", 0.8333, 0.0, 0.4247], ["Si", 0.6667, 0.1667, 0.4247], ["Si", 0.8333, 0.5, 0.4247], ["Si", 0.0, 0.8333, 0.4247], ["Si", 0.0, 0.3333, 0.4247], ["C", 1.0, 0.5, 0.4114], ["C", 0.1667, 0.8333, 0.4114], ["C", 0.0, 0.0, 0.4114], ["C", 0.1667, 0.3333, 0.4114], ["C", 0.3333, 0.6667, 0.4114], ["C", 0.3333, 0.1667, 0.4114], ["C", 0.5, 0.5, 0.4114], ["C", 0.6667, 0.8333, 0.4114], ["C", 0.5, 1.0, 0.4114], ["C", 0.6667, 0.3333, 0.4114], ["C", 0.8333, 0.6667, 0.4114], ["C", 0.8333, 0.1667, 0.4114], ["Si", 1.0, 0.5, 0.3709], ["Si", 0.1667, 0.8333, 0.3709], ["Si", 0.0, 0.0, 0.3709], ["Si", 0.1667, 0.3333, 0.3709], ["Si", 0.3333, 0.6667, 0.3709], ["Si", 0.3333, 0.1667, 0.3709], ["Si", 0.5, 0.5, 0.3709], ["Si", 0.6667, 0.8333, 0.3709], ["Si", 0.5, 1.0, 0.3709], ["Si", 0.6667, 0.3333, 0.3709], ["Si", 0.8333, 0.6667, 0.3709], ["Si", 0.8333, 0.1667, 0.3709], ["C", 0.1667, 0.6667, 0.3574], ["C", 0.3333, 0.0, 0.3574], ["C", 0.1667, 0.1667, 0.3574], ["C", 0.3333, 0.5, 0.3574], ["C", 0.5, 0.8333, 0.3574], ["C", 0.5, 0.3333, 0.3574], ["C", 0.6667, 0.6667, 0.3574], ["C", 0.8333, 0.0, 0.3574], ["C", 0.6667, 0.1667, 0.3574], ["C", 0.8333, 0.5, 0.3574], ["C", 0.0, 0.8333, 0.3574], ["C", 0.0, 0.3333, 0.3574], ["H", 0.1667, 0.6667, 0.3345], ["H", 0.3333, 0.0, 0.3345], ["H", 0.1667, 0.1667, 0.3345], ["H", 0.3333, 0.5, 0.3345], ["H", 0.5, 0.8333, 0.3345], ["H", 0.5, 0.3333, 0.3345], ["H", 0.6667, 0.6667, 0.3345], ["H", 0.8333, 0.0, 0.3345], ["H", 0.6667, 0.1667, 0.3345], ["H", 0.8333, 0.5, 0.3345], ["H", 0.0, 0.8333, 0.3345], ["H", 0.0, 0.3333, 0.3345], ["Si", 0.003, 0.5066, 0.0018], ["Si", 0.1643, 0.8393, 0.0018], ["Si", 0.0035, 0.0073, 0.9995], ["Si", 0.1692, 0.3422, 0.9977], ["Si", 0.3339, 0.6767, 0.0009], ["Si", 0.3398, 0.1753, 0.9987], ["Si", 0.5088, 0.5111, 0.9982], ["Si", 0.6654, 0.8426, 0.0009], ["Si", 0.5007, 0.0068, 1.0], ["Si", 0.6716, 0.3388, 0.9991], ["Si", 0.8345, 0.6782, 0.9999], ["Si", 0.8357, 0.1729, 0.9994], ["C", 0.168, 0.6729, 0.0148], ["C", 0.3338, 0.0052, 0.0131], ["C", 0.1715, 0.1756, 0.012], ["C", 0.3374, 0.5085, 0.0116], ["C", 0.4992, 0.8408, 0.0139], ["C", 0.5057, 0.3418, 0.0125], ["C", 0.669, 0.6763, 0.0139], ["C", 0.8352, 0.0067, 0.013], ["C", 0.6678, 0.1716, 0.0134], ["C", 0.8347, 0.5072, 0.0124], ["C", 0.0007, 0.8399, 0.0144], ["C", 0.0022, 0.3388, 0.0133], ["Si", 0.167, 0.6675, 0.0547], ["Si", 0.3335, 0.0011, 0.0538], ["Si", 0.1678, 0.1686, 0.053], ["Si", 0.3341, 0.5012, 0.0531], ["Si", 0.4997, 0.8345, 0.0543], ["Si", 0.5011, 0.335, 0.0532], ["Si", 0.667, 0.6682, 0.0539], ["Si", 0.8338, 0.0011, 0.0536], ["Si", 0.6667, 0.1674, 0.0537], ["Si", 0.8329, 0.5009, 0.0536], ["Si", 0.9999, 0.8344, 0.0542], ["Si", 0.0005, 0.3338, 0.0537], ["C", 0.1667, 0.5, 0.0672], ["C", 0.3333, 0.8333, 0.0672], ["C", 0.1667, 1.0, 0.0672], ["C", 0.3333, 0.3333, 0.0672], ["C", 0.5, 0.6667, 0.0672], ["C", 0.5, 0.1667, 0.0672], ["C", 0.6667, 0.5, 0.0672], ["C", 0.8333, 0.8333, 0.0672], ["C", 0.6667, 1.0, 0.0672], ["C", 0.8333, 0.3333, 0.0672], ["C", 0.0, 0.6667, 0.0672], ["C", 0.0, 0.1667, 0.0672], ["Si", 0.1667, 0.5, 0.1077], ["Si", 0.3333, 0.8333, 0.1077], ["Si", 0.1667, 1.0, 0.1077], ["Si", 0.3333, 0.3333, 0.1077], ["Si", 0.5, 0.6667, 0.1077], ["Si", 0.5, 0.1667, 0.1077], ["Si", 0.6667, 0.5, 0.1077], ["Si", 0.8333, 0.8333, 0.1077], ["Si", 0.6667, 1.0, 0.1077], ["Si", 0.8333, 0.3333, 0.1077], ["Si", 0.0, 0.6667, 0.1077], ["Si", 0.0, 0.1667, 0.1077], ["C", 0.1667, 0.6667, 0.1212], ["C", 0.3333, 0.0, 0.1212], ["C", 0.1667, 0.1667, 0.1212], ["C", 0.3333, 0.5, 0.1212], ["C", 0.5, 0.8333, 0.1212], ["C", 0.5, 0.3333, 0.1212], ["C", 0.6667, 0.6667, 0.1212], ["C", 0.8333, 0.0, 0.1212], ["C", 0.6667, 0.1667, 0.1212], ["C", 0.8333, 0.5, 0.1212], ["C", 0.0, 0.8333, 0.1212], ["C", 0.0, 0.3333, 0.1212], ["Si", 0.1667, 0.6667, 0.1616], ["Si", 0.3333, 0.0, 0.1616], ["Si", 0.1667, 0.1667, 0.1616], ["Si", 0.3333, 0.5, 0.1616], ["Si", 0.5, 0.8333, 0.1616], ["Si", 0.5, 0.3333, 0.1616], ["Si", 0.6667, 0.6667, 0.1616], ["Si", 0.8333, 0.0, 0.1616], ["Si", 0.6667, 0.1667, 0.1616], ["Si", 0.8333, 0.5, 0.1616], ["Si", 0.0, 0.8333, 0.1616], ["Si", 0.0, 0.3333, 0.1616], ["C", 1.0, 0.5, 0.175], ["C", 0.1667, 0.8333, 0.175], ["C", 0.0, 0.0, 0.175], ["C", 0.1667, 0.3333, 0.175], ["C", 0.3333, 0.6667, 0.175], ["C", 0.3333, 0.1667, 0.175], ["C", 0.5, 0.5, 0.175], ["C", 0.6667, 0.8333, 0.175], ["C", 0.5, 1.0, 0.175], ["C", 0.6667, 0.3333, 0.175], ["C", 0.8333, 0.6667, 0.175], ["C", 0.8333, 0.1667, 0.175], ["Si", 1.0, 0.5, 0.2155], ["Si", 0.1667, 0.8333, 0.2155], ["Si", 0.0, 0.0, 0.2155], ["Si", 0.1667, 0.3333, 0.2155], ["Si", 0.3333, 0.6667, 0.2155], ["Si", 0.3333, 0.1667, 0.2155], ["Si", 0.5, 0.5, 0.2155], ["Si", 0.6667, 0.8333, 0.2155], ["Si", 0.5, 1.0, 0.2155], ["Si", 0.6667, 0.3333, 0.2155], ["Si", 0.8333, 0.6667, 0.2155], ["Si", 0.8333, 0.1667, 0.2155], ["C", 0.1667, 0.6667, 0.229], ["C", 0.3333, 0.0, 0.229], ["C", 0.1667, 0.1667, 0.229], ["C", 0.3333, 0.5, 0.229], ["C", 0.5, 0.8333, 0.229], ["C", 0.5, 0.3333, 0.229], ["C", 0.6667, 0.6667, 0.229], ["C", 0.8333, 0.0, 0.229], ["C", 0.6667, 0.1667, 0.229], ["C", 0.8333, 0.5, 0.229], ["C", 0.0, 0.8333, 0.229], ["C", 0.0, 0.3333, 0.229], ["H", 0.1667, 0.6667, 0.2519], ["H", 0.3333, 0.0, 0.2519], ["H", 0.1667, 0.1667, 0.2519], ["H", 0.3333, 0.5, 0.2519], ["H", 0.5, 0.8333, 0.2519], ["H", 0.5, 0.3333, 0.2519], ["H", 0.6667, 0.6667, 0.2519], ["H", 0.8333, 0.0, 0.2519], ["H", 0.6667, 0.1667, 0.2519], ["H", 0.8333, 0.5, 0.2519], ["H", 0.0, 0.8333, 0.2519], ["H", 0.0, 0.3333, 0.2519], ["O", 0.1467, 0.6683, 0.9193], ["O", 0.3743, 0.5581, 0.8198], ["O", 0.755, 0.4703, 0.8486], ["Al", 0.2039, 0.0549, 0.8033], ["Si", 0.5144, 0.0797, 0.8963], ["Al", 0.4921, 0.8426, 0.9416], ["Al", 0.6683, 0.5916, 0.8539], ["O", 0.1442, 0.8156, 0.9661], ["O", 0.6004, 0.1947, 0.8097], ["O", 0.2769, 0.2804, 0.6714], ["Si", 0.7889, 0.1112, 0.754], ["Al", 0.4976, 0.0177, 0.8289], ["O", 0.0454, 0.9858, 0.8254], ["Al", 0.5394, 0.7228, 0.8323], ["O", 0.7598, 0.2854, 0.6735], ["O", 0.4961, 0.9928, 0.6201], ["O", 0.9437, 0.4333, 0.8073], ["Al", 0.942, 0.8691, 0.6468], ["Al", 0.0702, 0.1316, 0.8502], ["O", 0.1737, 0.301, 0.6213], ["O", 0.1488, 0.923, 0.7761], ["O", 0.3258, 0.977, 0.8139], ["O", 0.1616, 0.4433, 0.7749], ["O", 0.1681, 0.3575, 0.9636], ["O", 0.7932, 0.8035, 0.9212], ["Al", 0.4787, 0.1415, 0.6341], ["O", 0.8324, 0.6994, 0.9651], ["O", 0.5046, 0.6964, 0.9245], ["O", 0.4681, 0.9261, 0.9106], ["O", 0.7462, 0.2421, 0.7578], ["O", 0.0076, 0.013, 0.6204], ["O", 0.6504, 0.1947, 0.9177], ["Al", 0.191, 0.6625, 0.6405], ["O", 0.3488, 0.6999, 0.6198], ["Al", 0.4306, 0.5664, 0.8976], ["Al", 0.2377, 0.5159, 0.7411], ["O", 0.0049, 0.9985, 0.9654], ["O", 0.0517, 0.545, 0.8642], ["O", 0.7055, 0.4318, 0.7868], ["Si", 0.7312, 0.4232, 0.6863], ["O", 0.7016, 0.7215, 0.8219], ["O", 0.4072, 0.1016, 0.6676], ["Al", 0.8943, 0.8032, 0.8278], ["Al", 0.5087, 0.1762, 0.9461], ["O", 0.3896, 0.6639, 0.76], ["Al", 0.3969, 0.2289, 0.6913], ["O", 0.0551, 0.8885, 0.9109], ["O", 0.2893, 0.0737, 0.7131], ["O", 0.0214, 0.5281, 0.9665], ["Al", 0.6519, 0.6976, 0.9451], ["Si", 0.3275, 0.2483, 0.8962], ["Al", 0.1356, 0.3294, 0.9273], ["O", 0.9229, 0.1675, 0.776], ["O", 0.3635, 0.9001, 0.7592], ["O", 0.0229, 0.2745, 0.6716], ["O", 0.0198, 0.491, 0.6265], ["Si", 0.1903, 0.3734, 0.6806], ["O", 0.5016, 0.0073, 0.9639], ["O", 0.8077, 0.1057, 0.7192], ["O", 0.5427, 0.6518, 0.8672], ["Al", 0.657, 0.6386, 0.6462], ["Si", 0.1537, 0.6782, 0.9525], ["O", 0.6792, 0.3214, 0.9631], ["O", 0.1914, 0.2117, 0.9159], ["Al", 0.6243, 0.3642, 0.8236], ["O", 0.0918, 0.7875, 0.7027], ["O", 0.5276, 0.5183, 0.6214], ["O", 0.206, 0.7034, 0.7981], ["Al", 0.9626, 0.8541, 0.9425], ["O", 0.1831, 0.6159, 0.7183], ["Al", 0.9065, 0.5505, 0.7845], ["Al", 0.4958, 0.8499, 0.7457], ["Al", 0.679, 0.1128, 0.6959], ["Al", 0.403, 0.0575, 0.7377], ["O", 0.5087, 0.7724, 0.7125], ["O", 0.7039, 0.5231, 0.6651], ["O", 0.3189, 0.7076, 0.9646], ["O", 0.5378, 0.5338, 0.9642], ["O", 0.1467, 0.7892, 0.6221], ["O", 0.9762, 0.3543, 0.9183], ["Al", 0.1787, 0.1539, 0.6401], ["Al", 0.9122, 0.8765, 0.8909], ["O", 0.9873, 0.6183, 0.7523], ["Si", 0.0347, 0.6378, 0.7191], ["O", 0.2385, 0.4806, 0.9017], ["O", 0.6302, 0.2951, 0.6212], ["O", 0.6376, 0.8383, 0.9658], ["O", 0.8363, 0.1841, 0.6215], ["Al", 0.2934, 0.6055, 0.7928], ["O", 0.5253, 0.0273, 0.7183], ["O", 0.116, 0.982, 0.6624], ["O", 0.107, 0.2868, 0.8284], ["O", 0.9367, 0.033, 0.8739], ["O", 0.5322, 0.0958, 0.8627], ["O", 0.229, 0.5326, 0.6668], ["O", 0.6568, 0.9554, 0.7637], ["O", 0.5168, 0.8682, 0.8252], ["Al", 0.2307, 0.9342, 0.6832], ["O", 0.5143, 0.4272, 0.8366], ["O", 0.5111, 0.7024, 0.6635], ["O", 0.3692, 0.1778, 0.9648], ["O", 0.5771, 0.3313, 0.7033], ["O", 0.3023, 0.8006, 0.6685], ["O", 0.8369, 0.1807, 0.9649], ["O", 0.8871, 0.5129, 0.703], ["Al", 0.652, 0.8365, 0.6856], ["O", 0.8499, 0.7388, 0.864], ["Al", 0.324, 0.363, 0.8283], ["Al", 0.8134, 0.2827, 0.9391], ["Al", 0.9122, 0.3092, 0.6487], ["Si", 0.6297, 0.2606, 0.7756], ["O", 0.4782, 0.2019, 0.7607], ["Al", 0.0952, 0.5199, 0.8972], ["Si", 0.2507, 0.8602, 0.7865], ["O", 0.2624, 0.226, 0.8624], ["O", 0.8343, 0.7128, 0.6231], ["O", 0.2495, 0.4125, 0.7135], ["O", 0.9416, 0.6747, 0.8135], ["O", 0.787, 0.809, 0.6695], ["O", 0.4576, 0.4152, 0.8991], ["O", 0.64, 0.9794, 0.6689], ["Al", 0.9399, 0.5388, 0.8387], ["Al", 0.5199, 0.8509, 0.6395], ["O", 0.326, 0.153, 0.6192], ["Al", 0.0212, 0.3176, 0.798], ["Al", 0.3515, 0.6853, 0.6884], ["O", 0.4079, 0.1486, 0.9073], ["O", 0.3018, 0.2374, 0.8025], ["O", 0.6538, 0.8348, 0.6194]]}, "structure_after_r2scan": {"lattice_angstrom": [[9.228, 5.328, 0.0], [-9.228, 5.328, 0.0], [0.0, 0.0, 46.737]], "sites_fractional": [["Si", 0.0014, 0.4931, 0.5886], ["Si", 0.162, 0.8269, 0.586], ["Si", 0.9972, 0.9995, 0.5851], ["Si", 0.1676, 0.3267, 0.5875], ["Si", 0.3338, 0.6675, 0.5849], ["Si", 0.3266, 0.1629, 0.5844], ["Si", 0.5059, 0.5011, 0.588], ["Si", 0.6659, 0.8324, 0.5846], ["Si", 0.5002, 0.9946, 0.584], ["Si", 0.6549, 0.321, 0.588], ["Si", 0.8354, 0.6719, 0.5865], ["Si", 0.834, 0.1667, 0.5866], ["C", 0.1626, 0.6606, 0.5727], ["C", 0.3317, 0.9962, 0.573], ["C", 0.1634, 0.1629, 0.5716], ["C", 0.3351, 0.4985, 0.5749], ["C", 0.4991, 0.8305, 0.5711], ["C", 0.4962, 0.3311, 0.573], ["C", 0.6684, 0.6661, 0.5724], ["C", 0.8325, 0.0, 0.5725], ["C", 0.6664, 0.1636, 0.5725], ["C", 0.8308, 0.4959, 0.5773], ["C", 0.0003, 0.8337, 0.5725], ["C", 0.0023, 0.3319, 0.5735], ["Si", 0.1652, 0.6647, 0.5325], ["Si", 0.3328, 0.9991, 0.5323], ["Si", 0.1659, 0.1661, 0.5319], ["Si", 0.3337, 0.4994, 0.5333], ["Si", 0.4999, 0.8329, 0.5315], ["Si", 0.4994, 0.3333, 0.5327], ["Si", 0.6668, 0.6663, 0.5324], ["Si", 0.8334, 0.0004, 0.5323], ["Si", 0.6668, 0.1663, 0.5324], ["Si", 0.8327, 0.4988, 0.5338], ["Si", 0.9999, 0.8335, 0.5323], ["Si", 0.0009, 0.3336, 0.533], ["C", 0.1667, 0.5, 0.5191], ["C", 0.3333, 0.8333, 0.5191], ["C", 0.1667, 1.0, 0.5191], ["C", 0.3333, 0.3333, 0.5191], ["C", 0.5, 0.6667, 0.5191], ["C", 0.5, 0.1667, 0.5191], ["C", 0.6667, 0.5, 0.5191], ["C", 0.8333, 0.8333, 0.5191], ["C", 0.6667, 1.0, 0.5191], ["C", 0.8333, 0.3333, 0.5191], ["C", 0.0, 0.6667, 0.5191], ["C", 0.0, 0.1667, 0.5191], ["Si", 0.1667, 0.5, 0.4786], ["Si", 0.3333, 0.8333, 0.4786], ["Si", 0.1667, 1.0, 0.4786], ["Si", 0.3333, 0.3333, 0.4786], ["Si", 0.5, 0.6667, 0.4786], ["Si", 0.5, 0.1667, 0.4786], ["Si", 0.6667, 0.5, 0.4786], ["Si", 0.8333, 0.8333, 0.4786], ["Si", 0.6667, 1.0, 0.4786], ["Si", 0.8333, 0.3333, 0.4786], ["Si", 0.0, 0.6667, 0.4786], ["Si", 0.0, 0.1667, 0.4786], ["C", 0.1667, 0.6667, 0.4651], ["C", 0.3333, 0.0, 0.4651], ["C", 0.1667, 0.1667, 0.4651], ["C", 0.3333, 0.5, 0.4651], ["C", 0.5, 0.8333, 0.4651], ["C", 0.5, 0.3333, 0.4651], ["C", 0.6667, 0.6667, 0.4651], ["C", 0.8333, 0.0, 0.4651], ["C", 0.6667, 0.1667, 0.4651], ["C", 0.8333, 0.5, 0.4651], ["C", 0.0, 0.8333, 0.4651], ["C", 0.0, 0.3333, 0.4651], ["Si", 0.1667, 0.6667, 0.4247], ["Si", 0.3333, 0.0, 0.4247], ["Si", 0.1667, 0.1667, 0.4247], ["Si", 0.3333, 0.5, 0.4247], ["Si", 0.5, 0.8333, 0.4247], ["Si", 0.5, 0.3333, 0.4247], ["Si", 0.6667, 0.6667, 0.4247], ["Si", 0.8333, 0.0, 0.4247], ["Si", 0.6667, 0.1667, 0.4247], ["Si", 0.8333, 0.5, 0.4247], ["Si", 0.0, 0.8333, 0.4247], ["Si", 0.0, 0.3333, 0.4247], ["C", 1.0, 0.5, 0.4114], ["C", 0.1667, 0.8333, 0.4114], ["C", 0.0, 0.0, 0.4114], ["C", 0.1667, 0.3333, 0.4114], ["C", 0.3333, 0.6667, 0.4114], ["C", 0.3333, 0.1667, 0.4114], ["C", 0.5, 0.5, 0.4114], ["C", 0.6667, 0.8333, 0.4114], ["C", 0.5, 1.0, 0.4114], ["C", 0.6667, 0.3333, 0.4114], ["C", 0.8333, 0.6667, 0.4114], ["C", 0.8333, 0.1667, 0.4114], ["Si", 1.0, 0.5, 0.3709], ["Si", 0.1667, 0.8333, 0.3709], ["Si", 0.0, 0.0, 0.3709], ["Si", 0.1667, 0.3333, 0.3709], ["Si", 0.3333, 0.6667, 0.3709], ["Si", 0.3333, 0.1667, 0.3709], ["Si", 0.5, 0.5, 0.3709], ["Si", 0.6667, 0.8333, 0.3709], ["Si", 0.5, 1.0, 0.3709], ["Si", 0.6667, 0.3333, 0.3709], ["Si", 0.8333, 0.6667, 0.3709], ["Si", 0.8333, 0.1667, 0.3709], ["C", 0.1667, 0.6667, 0.3574], ["C", 0.3333, 0.0, 0.3574], ["C", 0.1667, 0.1667, 0.3574], ["C", 0.3333, 0.5, 0.3574], ["C", 0.5, 0.8333, 0.3574], ["C", 0.5, 0.3333, 0.3574], ["C", 0.6667, 0.6667, 0.3574], ["C", 0.8333, 0.0, 0.3574], ["C", 0.6667, 0.1667, 0.3574], ["C", 0.8333, 0.5, 0.3574], ["C", 0.0, 0.8333, 0.3574], ["C", 0.0, 0.3333, 0.3574], ["H", 0.1667, 0.6667, 0.3345], ["H", 0.3333, 0.0, 0.3345], ["H", 0.1667, 0.1667, 0.3345], ["H", 0.3333, 0.5, 0.3345], ["H", 0.5, 0.8333, 0.3345], ["H", 0.5, 0.3333, 0.3345], ["H", 0.6667, 0.6667, 0.3345], ["H", 0.8333, 0.0, 0.3345], ["H", 0.6667, 0.1667, 0.3345], ["H", 0.8333, 0.5, 0.3345], ["H", 0.0, 0.8333, 0.3345], ["H", 0.0, 0.3333, 0.3345], ["Si", 0.0015, 0.5019, 0.0019], ["Si", 0.1632, 0.8342, 0.0018], ["Si", 0.0016, 0.002, 0.9995], ["Si", 0.1673, 0.3362, 0.9984], ["Si", 0.3322, 0.6709, 0.0015], ["Si", 0.3378, 0.1702, 0.999], ["Si", 0.5069, 0.5044, 0.9988], ["Si", 0.6641, 0.8367, 0.0013], ["Si", 0.4991, 0.0011, 0.0003], ["Si", 0.6695, 0.333, 0.9992], ["Si", 0.8329, 0.6725, 0.0006], ["Si", 0.8336, 0.1671, 0.9998], ["C", 0.1667, 0.6687, 0.0149], ["C", 0.3321, 0.0005, 0.0132], ["C", 0.1695, 0.1703, 0.0122], ["C", 0.3359, 0.5035, 0.0118], ["C", 0.4981, 0.8358, 0.0141], ["C", 0.504, 0.3365, 0.0128], ["C", 0.6674, 0.6713, 0.0143], ["C", 0.8338, 0.0017, 0.0131], ["C", 0.6664, 0.1669, 0.0135], ["C", 0.8331, 0.5022, 0.0125], ["C", 0.9999, 0.8354, 0.0144], ["C", 0.0003, 0.3344, 0.0134], ["Si", 0.1668, 0.6669, 0.0547], ["Si", 0.333, 0.0001, 0.0538], ["Si", 0.1674, 0.1674, 0.0531], ["Si", 0.3339, 0.5004, 0.0532], ["Si", 0.4995, 0.8338, 0.0543], ["Si", 0.5009, 0.334, 0.0533], ["Si", 0.6668, 0.6675, 0.054], ["Si", 0.8336, 0.0002, 0.0536], ["Si", 0.6664, 0.1666, 0.0538], ["Si", 0.8324, 0.4998, 0.0536], ["Si", 0.9998, 0.8338, 0.0542], ["Si", 0.0, 0.333, 0.0537], ["C", 0.1667, 0.5, 0.0672], ["C", 0.3333, 0.8333, 0.0672], ["C", 0.1667, 1.0, 0.0672], ["C", 0.3333, 0.3333, 0.0672], ["C", 0.5, 0.6667, 0.0672], ["C", 0.5, 0.1667, 0.0672], ["C", 0.6667, 0.5, 0.0672], ["C", 0.8333, 0.8333, 0.0672], ["C", 0.6667, 1.0, 0.0672], ["C", 0.8333, 0.3333, 0.0672], ["C", 0.0, 0.6667, 0.0672], ["C", 0.0, 0.1667, 0.0672], ["Si", 0.1667, 0.5, 0.1077], ["Si", 0.3333, 0.8333, 0.1077], ["Si", 0.1667, 1.0, 0.1077], ["Si", 0.3333, 0.3333, 0.1077], ["Si", 0.5, 0.6667, 0.1077], ["Si", 0.5, 0.1667, 0.1077], ["Si", 0.6667, 0.5, 0.1077], ["Si", 0.8333, 0.8333, 0.1077], ["Si", 0.6667, 1.0, 0.1077], ["Si", 0.8333, 0.3333, 0.1077], ["Si", 0.0, 0.6667, 0.1077], ["Si", 0.0, 0.1667, 0.1077], ["C", 0.1667, 0.6667, 0.1212], ["C", 0.3333, 0.0, 0.1212], ["C", 0.1667, 0.1667, 0.1212], ["C", 0.3333, 0.5, 0.1212], ["C", 0.5, 0.8333, 0.1212], ["C", 0.5, 0.3333, 0.1212], ["C", 0.6667, 0.6667, 0.1212], ["C", 0.8333, 0.0, 0.1212], ["C", 0.6667, 0.1667, 0.1212], ["C", 0.8333, 0.5, 0.1212], ["C", 0.0, 0.8333, 0.1212], ["C", 0.0, 0.3333, 0.1212], ["Si", 0.1667, 0.6667, 0.1616], ["Si", 0.3333, 0.0, 0.1616], ["Si", 0.1667, 0.1667, 0.1616], ["Si", 0.3333, 0.5, 0.1616], ["Si", 0.5, 0.8333, 0.1616], ["Si", 0.5, 0.3333, 0.1616], ["Si", 0.6667, 0.6667, 0.1616], ["Si", 0.8333, 0.0, 0.1616], ["Si", 0.6667, 0.1667, 0.1616], ["Si", 0.8333, 0.5, 0.1616], ["Si", 0.0, 0.8333, 0.1616], ["Si", 0.0, 0.3333, 0.1616], ["C", 1.0, 0.5, 0.175], ["C", 0.1667, 0.8333, 0.175], ["C", 0.0, 0.0, 0.175], ["C", 0.1667, 0.3333, 0.175], ["C", 0.3333, 0.6667, 0.175], ["C", 0.3333, 0.1667, 0.175], ["C", 0.5, 0.5, 0.175], ["C", 0.6667, 0.8333, 0.175], ["C", 0.5, 1.0, 0.175], ["C", 0.6667, 0.3333, 0.175], ["C", 0.8333, 0.6667, 0.175], ["C", 0.8333, 0.1667, 0.175], ["Si", 1.0, 0.5, 0.2155], ["Si", 0.1667, 0.8333, 0.2155], ["Si", 0.0, 0.0, 0.2155], ["Si", 0.1667, 0.3333, 0.2155], ["Si", 0.3333, 0.6667, 0.2155], ["Si", 0.3333, 0.1667, 0.2155], ["Si", 0.5, 0.5, 0.2155], ["Si", 0.6667, 0.8333, 0.2155], ["Si", 0.5, 1.0, 0.2155], ["Si", 0.6667, 0.3333, 0.2155], ["Si", 0.8333, 0.6667, 0.2155], ["Si", 0.8333, 0.1667, 0.2155], ["C", 0.1667, 0.6667, 0.229], ["C", 0.3333, 0.0, 0.229], ["C", 0.1667, 0.1667, 0.229], ["C", 0.3333, 0.5, 0.229], ["C", 0.5, 0.8333, 0.229], ["C", 0.5, 0.3333, 0.229], ["C", 0.6667, 0.6667, 0.229], ["C", 0.8333, 0.0, 0.229], ["C", 0.6667, 0.1667, 0.229], ["C", 0.8333, 0.5, 0.229], ["C", 0.0, 0.8333, 0.229], ["C", 0.0, 0.3333, 0.229], ["H", 0.1667, 0.6667, 0.2519], ["H", 0.3333, 0.0, 0.2519], ["H", 0.1667, 0.1667, 0.2519], ["H", 0.3333, 0.5, 0.2519], ["H", 0.5, 0.8333, 0.2519], ["H", 0.5, 0.3333, 0.2519], ["H", 0.6667, 0.6667, 0.2519], ["H", 0.8333, 0.0, 0.2519], ["H", 0.6667, 0.1667, 0.2519], ["H", 0.8333, 0.5, 0.2519], ["H", 0.0, 0.8333, 0.2519], ["H", 0.0, 0.3333, 0.2519], ["O", 0.149, 0.6554, 0.9194], ["O", 0.3693, 0.5179, 0.8223], ["O", 0.7485, 0.4274, 0.8519], ["Al", 0.2011, 0.0135, 0.8041], ["Si", 0.5043, 0.0551, 0.8976], ["Al", 0.4887, 0.823, 0.9424], ["Al", 0.662, 0.5509, 0.8563], ["O", 0.1424, 0.808, 0.9659], ["O", 0.5955, 0.1527, 0.8121], ["O", 0.2849, 0.2594, 0.6737], ["Si", 0.7896, 0.0761, 0.7558], ["Al", 0.4907, 0.9777, 0.8311], ["O", 0.0429, 0.9437, 0.8265], ["Al", 0.5346, 0.6836, 0.8349], ["O", 0.7924, 0.2683, 0.6745], ["O", 0.4931, 0.9852, 0.6203], ["O", 0.9357, 0.3927, 0.8105], ["Al", 0.9233, 0.859, 0.6469], ["Al", 0.064, 0.0915, 0.8506], ["O", 0.1641, 0.2962, 0.6215], ["O", 0.1512, 0.8868, 0.7761], ["O", 0.3253, 0.9384, 0.8139], ["O", 0.1495, 0.4047, 0.7774], ["O", 0.1663, 0.3467, 0.9642], ["O", 0.7894, 0.7881, 0.9218], ["Al", 0.4589, 0.1236, 0.6341], ["O", 0.8297, 0.6917, 0.9657], ["O", 0.5008, 0.6758, 0.9255], ["O", 0.4642, 0.9034, 0.9116], ["O", 0.7446, 0.2039, 0.7616], ["O", 0.9985, 0.0045, 0.621], ["O", 0.6415, 0.1771, 0.9179], ["Al", 0.1787, 0.6744, 0.6374], ["O", 0.338, 0.7001, 0.6195], ["Al", 0.4256, 0.5366, 0.9004], ["Al", 0.2221, 0.4759, 0.7433], ["O", 0.0017, 0.9903, 0.9655], ["O", 0.057, 0.5219, 0.8652], ["O", 0.697, 0.3904, 0.7904], ["Si", 0.7499, 0.3954, 0.6856], ["O", 0.6957, 0.6812, 0.8242], ["O", 0.3837, 0.0647, 0.6668], ["Al", 0.8885, 0.7636, 0.8302], ["Al", 0.503, 0.1615, 0.9471], ["O", 0.3839, 0.6142, 0.7623], ["Al", 0.4003, 0.1972, 0.6914], ["O", 0.0501, 0.8665, 0.9115], ["O", 0.293, 0.0483, 0.7147], ["O", 0.0207, 0.5227, 0.9667], ["Al", 0.6521, 0.6849, 0.9463], ["Si", 0.3114, 0.2149, 0.8987], ["Al", 0.1256, 0.3067, 0.9288], ["O", 0.9156, 0.1236, 0.7795], ["O", 0.3707, 0.866, 0.7582], ["O", 0.0321, 0.2189, 0.6689], ["O", 0.0286, 0.4911, 0.6259], ["Si", 0.1852, 0.3325, 0.6854], ["O", 0.4981, 0.9977, 0.9644], ["O", 0.8257, 0.09, 0.7218], ["O", 0.5385, 0.6138, 0.8696], ["Al", 0.6864, 0.5951, 0.6446], ["Si", 0.153, 0.6708, 0.9526], ["O", 0.6762, 0.3106, 0.963], ["O", 0.1725, 0.182, 0.9172], ["Al", 0.6154, 0.3177, 0.8275], ["O", 0.0773, 0.7669, 0.71], ["O", 0.5368, 0.5113, 0.6223], ["O", 0.2101, 0.6704, 0.7979], ["Al", 0.9612, 0.8444, 0.9432], ["O", 0.1769, 0.5898, 0.7218], ["Al", 0.8962, 0.5084, 0.7878], ["Al", 0.4908, 0.7938, 0.7489], ["Al", 0.7054, 0.0949, 0.6963], ["Al", 0.4156, 0.0292, 0.7369], ["O", 0.4892, 0.7379, 0.7132], ["O", 0.7566, 0.4995, 0.6607], ["O", 0.3174, 0.6994, 0.965], ["O", 0.5377, 0.5213, 0.965], ["O", 0.1431, 0.8004, 0.6205], ["O", 0.9699, 0.3374, 0.9193], ["Al", 0.1598, 0.1466, 0.6425], ["Al", 0.9035, 0.8436, 0.8914], ["O", 0.9783, 0.5807, 0.7563], ["Si", 0.0285, 0.6121, 0.7234], ["O", 0.2342, 0.4573, 0.9039], ["O", 0.6116, 0.2774, 0.6214], ["O", 0.6348, 0.8263, 0.9662], ["O", 0.841, 0.1821, 0.6209], ["Al", 0.2864, 0.5618, 0.7952], ["O", 0.5469, 0.034, 0.7154], ["O", 0.0892, 0.9592, 0.6653], ["O", 0.1025, 0.2486, 0.8299], ["O", 0.9211, 0.9907, 0.8721], ["O", 0.5183, 0.0667, 0.8638], ["O", 0.2135, 0.4861, 0.6732], ["O", 0.6567, 0.9148, 0.7628], ["O", 0.5135, 0.8301, 0.8279], ["Al", 0.2004, 0.9055, 0.6863], ["O", 0.5082, 0.3858, 0.8397], ["O", 0.4682, 0.7011, 0.6628], ["O", 0.367, 0.1717, 0.9651], ["O", 0.5848, 0.3165, 0.6981], ["O", 0.2468, 0.7611, 0.6709], ["O", 0.8322, 0.168, 0.9652], ["O", 0.886, 0.4849, 0.7069], ["Al", 0.6216, 0.7946, 0.6842], ["O", 0.8438, 0.6978, 0.8664], ["Al", 0.3188, 0.3228, 0.8308], ["Al", 0.8043, 0.2657, 0.9395], ["Al", 0.9428, 0.2959, 0.648], ["Si", 0.6251, 0.2213, 0.7785], ["O", 0.477, 0.1643, 0.7623], ["Al", 0.0957, 0.5018, 0.8989], ["Si", 0.2554, 0.8262, 0.7857], ["O", 0.2525, 0.1889, 0.8646], ["O", 0.8412, 0.7057, 0.6218], ["O", 0.2124, 0.3485, 0.7194], ["O", 0.9341, 0.634, 0.8163], ["O", 0.7541, 0.7569, 0.6682], ["O", 0.4433, 0.3802, 0.9023], ["O", 0.6575, 0.962, 0.6694], ["Al", 0.9326, 0.4999, 0.8414], ["Al", 0.5238, 0.8481, 0.6386], ["O", 0.3104, 0.1446, 0.62], ["Al", 0.0122, 0.2773, 0.8005], ["Al", 0.3222, 0.6603, 0.6887], ["O", 0.3933, 0.1168, 0.9092], ["O", 0.2989, 0.1957, 0.8055], ["O", 0.6557, 0.8363, 0.6187]]}, "definitions": "The barrier for holes is the channel's valence edge less the insulator's, and that for electrons is the insulator's conduction edge less the channel's. By our own rule, the glass's valence edge passes over one filled level for every 20 anions, which in oxides usually puts it 0.2 to 0.7 eV under the highest, and with nitrogen can put it further. Its conduction edge passes over up to as many empty levels that are spread over fewer than ten atoms.", "run_times": ["r²SCAN and HSE06 on the channel's crystal (8 atoms): 8 s on 16 vCPUs (Intel Xeon).", "melt, quench and vibrations of the glass with PET-MAD, 6 runs (117 atoms): 1,820 to 1,961 s each on 4 vCPUs (AMD EPYC).", "r²SCAN relaxation of the glass in the DFT code, 6 runs (117 atoms): 81 to 266 s each on 16 vCPUs (AMD EPYC).", "levels of the glass in the DFT code, once with HSE06 and twice with dielectric-dependent PBE0, 6 runs (117 atoms): 115 to 319 s each on 16 vCPUs (AMD EPYC).", "melt and quench of the insulator on the channel with PET-MAD, 10 runs (297 atoms): 975 to 6,351 s each on 16 vCPUs (AMD EPYC, Intel Xeon).", "r²SCAN relaxation of the stack in the DFT code, 10 runs (393 atoms): 176 to 672 s each on 16 vCPUs (AMD EPYC, Intel Xeon)."]}